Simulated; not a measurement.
{"material": "amorphous Al₈₆Mg₁₄ oxide", "family": "amorphous high-κ oxides", "design": {"base": "Al", "second": "Mg", "second_percent": 14, "third": null, "third_percent": 0, "fourth": null, "fourth_percent": 0, "nitrogen": 0}, "nominal_atomic_percent": {"Al": 35.39, "Mg": 5.76, "O": 58.85}, "method": "One cell of this glass, which learned potentials quenched from the melt and DFT then relaxed. One cell's values scatter about the glass's. Springs kept the hot anions from pairing. So fast a quench leaves more disorder than a real glass has, and the composition may really crystallise or unmix. VASP then calculated the cells in r²SCAN+rVV10 at one k-point, without spin. A learned potential proposes how the ions follow a strain or a field, and directions in which it slides are pinned. That can leave one cell's modulus a fifth too high. The moduli are Voigt's averages, an upper bound. Neighbours are counted within 1.32 times the cation's usual distance to its three nearest anions, and their means are over the cations. The mean bond length averages each kind of bond's median. The formation energy is from the elements' crystals and molecules, with no correction. The electrons' responses are plain r²SCAN's. The spectrum is of independent electrons on a finer mesh, with the empty bands raised by HSE06's shift. Tauc's line is fitted where α is 30,000 to 200,000 per cm, and no gap is given where it ends well below the cells' lowest transitions. The index is at 633 nm, from ε∞ in a finite field, with that spectrum's dispersion.", "check_against_measurements": {"summary": "Against measurements on dense films and bulk glasses of oxides and oxynitrides, this method's mean error, and its root-mean-square error in a change, were: density 1% low and 5% (45 cases); Young's modulus 18% low and 21% (29 cases); index 1% high and 3% (34 cases); dielectric constant κ 3% low and 37% (76 cases); Tauc gap 13% low and 23% (31 cases, and 1 with no value). Over amorphous materials of all sorts, they were 1% high and 2% for 50 bond lengths, and 1% high and 13% for 53 coordination numbers. No formation energy or thermal conductivity was compared.", "properties": {"density": {"bar": "met", "least_change_taken_as_resolved": "12%"}, "Young's modulus": {"bar": "missed, with an error in a change of 21% (23% among films), against a bar of 11% and 64% for predicting no change", "least_change_taken_as_resolved": "26%"}, "refractive index": {"bar": "missed, with an error in a change of 4.1% among films, against a bar of 3.5% and 19% for predicting no change", "least_change_taken_as_resolved": "7%"}, "dielectric constant κ": {"bar": "missed, with an error in a change of 37% (45% among films), against a bar of 15% and 90% for predicting no change", "least_change_taken_as_resolved": "57%"}, "Tauc gap": {"bar": "missed, with an error in a change of 23%, against a bar of 9% and 39% for predicting no change", "least_change_taken_as_resolved": "26%"}, "mean bond length": {"bar": "missed, with an error in a change of 2.7% among films, against a bar of 2% and 22% for predicting no change", "least_change_taken_as_resolved": "4%"}, "mean coordination number": {"bar": "missed, with an error in a change of 13% (15% among films), against a bar of 10% and 69% for predicting no change", "least_change_taken_as_resolved": "17%"}}}, "atoms_in_the_cell": {"Al": 36, "Mg": 6, "O": 60}, "density_g_per_cm3": 3.085, "youngs_modulus_gpa": 159.191, "mean_coordination": 4.619, "mean_bond_length_angstrom": 1.839, "formation_energy_ev_per_atom": -3.197, "static_dielectric_constant": 7.718, "refractive_index": 1.66, "tauc_gap_ev": 5.382, "bulk_modulus_gpa": 125.745, "shear_modulus_gpa": 61.75, "electronic_dielectric_constant": 2.716, "hse06_gap_between_levels_at_gamma_ev": 5.137, "failures": [], "structure_from_the_learned_potential": {"cubic_cell_side_angstrom": 10.382, "positions_angstrom": {"Al": [[3.091, 8.553, 0.499], [7.028, 6.395, 4.907], [5.042, 6.264, 2.084], [9.071, 8.884, 8.804], [3.268, 9.412, 5.854], [9.092, 1.4, 8.909], [0.245, 8.262, 6.57], [2.098, 5.868, 6.492], [6.243, 2.734, 8.134], [3.784, 2.07, 6.935], [6.795, 0.517, 3.532], [9.6, 6.122, 8.639], [9.201, 10.051, 1.27], [1.539, 0.034, 8.236], [4.102, 9.521, 2.823], [7.069, 8.265, 2.879], [3.449, 4.282, 4.138], [7.642, 6.39, 0.653], [9.752, 4.434, 2.5], [3.624, 8.265, 8.331], [4.916, 2.407, 2.521], [7.188, 5.708, 7.767], [1.076, 1.78, 2.309], [6.292, 3.348, 5.03], [10.176, 7.034, 4.137], [3.067, 1.661, 4.426], [8.776, 9.345, 5.031], [7.781, 1.128, 6.043], [0.515, 6.556, 1.15], [0.046, 1.87, 4.72], [2.629, 3.939, 1.359], [6.092, 8.919, 10.177], [2.084, 5.834, 9.307], [7.646, 2.372, 0.921], [0.924, 3.044, 7.537], [4.963, 1.556, 10.209]], "Mg": [[5.082, 4.403, 10.054], [0.115, 3.642, 0.084], [2.782, 6.969, 3.393], [1.265, 9.445, 3.173], [9.324, 4.562, 5.666], [6.539, 8.782, 6.959]], "O": [[5.808, 9.431, 3.235], [4.504, 8.795, 6.937], [8.803, 3.632, 1.176], [3.611, 5.262, 2.517], [0.976, 4.854, 1.738], [9.364, 8.712, 0.192], [2.762, 6.789, 7.899], [0.336, 5.495, 9.79], [7.226, 9.14, 8.818], [7.746, 1.695, 7.713], [4.595, 1.96, 8.543], [7.273, 1.978, 4.586], [3.079, 8.836, 4.218], [9.664, 5.359, 3.982], [3.133, 3.099, 5.545], [7.337, 4.7, 5.228], [3.144, 4.761, 10.179], [2.051, 1.677, 7.71], [6.906, 7.971, 1.121], [10.201, 2.776, 3.221], [8.856, 5.216, 7.372], [3.67, 0.698, 5.825], [1.672, 4.626, 7.679], [1.719, 9.305, 6.796], [6.496, 2.586, 9.973], [10.337, 7.652, 8.277], [10.091, 2.801, 8.789], [1.941, 7.196, 0.219], [7.94, 6.425, 9.293], [5.586, 2.642, 6.459], [8.191, 9.832, 2.85], [0.088, 3.043, 5.996], [4.615, 7.981, 9.754], [2.732, 9.786, 1.728], [6.119, 5.465, 0.939], [2.717, 2.986, 3.056], [6.638, 6.868, 6.559], [6.11, 6.712, 3.443], [3.022, 5.755, 5.013], [2.643, 9.481, 9.249], [9.132, 6.187, 1.556], [10.141, 0.034, 8.536], [6.578, 1.789, 2.199], [8.237, 7.645, 4.271], [8.571, 1.027, 0.209], [6.079, 4.506, 8.315], [4.324, 0.976, 3.339], [1.474, 0.998, 4.076], [0.05, 8.765, 4.705], [4.095, 7.772, 1.967], [0.23, 0.274, 2.001], [0.624, 6.65, 5.832], [0.916, 7.379, 2.763], [8.891, 8.807, 6.767], [5.133, 3.648, 3.785], [9.357, 0.683, 5.392], [7.058, 10.013, 5.411], [4.307, 2.805, 0.94], [1.542, 2.549, 0.817], [5.315, 10.365, 0.364]]}}, "structure_relaxed_by_dft": {"cubic_cell_side_angstrom": 10.378, "positions_angstrom": {"Al": [[3.092, 8.556, 0.505], [7.023, 6.392, 4.901], [5.037, 6.261, 2.079], [9.071, 8.878, 8.797], [3.273, 9.412, 5.86], [9.083, 1.399, 8.908], [0.249, 8.267, 6.566], [2.105, 5.867, 6.493], [6.236, 2.734, 8.132], [3.776, 2.085, 6.935], [6.794, 0.513, 3.53], [9.603, 6.114, 8.627], [9.198, 10.051, 1.267], [1.537, 0.039, 8.242], [4.103, 9.516, 2.832], [7.068, 8.26, 2.876], [3.439, 4.278, 4.131], [7.646, 6.385, 0.653], [9.75, 4.441, 2.5], [3.626, 8.265, 8.335], [4.909, 2.399, 2.523], [7.184, 5.708, 7.769], [1.092, 1.777, 2.3], [6.282, 3.348, 5.028], [10.185, 7.032, 4.137], [3.061, 1.659, 4.431], [8.774, 9.337, 5.024], [7.78, 1.121, 6.041], [0.521, 6.553, 1.146], [0.044, 1.865, 4.709], [2.627, 3.939, 1.351], [6.095, 8.913, 10.174], [2.086, 5.835, 9.299], [7.636, 2.373, 0.923], [0.914, 3.046, 7.537], [4.955, 1.552, 10.207]], "Mg": [[5.082, 4.399, 10.054], [0.112, 3.644, 0.084], [2.785, 6.966, 3.396], [1.269, 9.444, 3.173], [9.312, 4.547, 5.659], [6.542, 8.778, 6.958]], "O": [[5.808, 9.427, 3.231], [4.508, 8.792, 6.942], [8.792, 3.632, 1.184], [3.606, 5.256, 2.51], [0.977, 4.851, 1.732], [9.368, 8.716, 0.186], [2.767, 6.791, 7.897], [0.34, 5.496, 9.786], [7.228, 9.13, 8.816], [7.735, 1.693, 7.71], [4.587, 1.957, 8.541], [7.258, 1.973, 4.589], [3.079, 8.832, 4.224], [9.672, 5.358, 3.987], [3.117, 3.101, 5.539], [7.332, 4.697, 5.211], [3.149, 4.763, 10.174], [2.046, 1.684, 7.713], [6.902, 7.964, 1.12], [10.213, 2.779, 3.216], [8.849, 5.209, 7.363], [3.667, 0.704, 5.833], [1.663, 4.629, 7.679], [1.723, 9.307, 6.8], [6.488, 2.582, 9.969], [10.335, 7.647, 8.27], [10.074, 2.805, 8.787], [1.947, 7.195, 0.218], [7.943, 6.417, 9.291], [5.568, 2.662, 6.461], [8.192, 9.828, 2.849], [0.08, 3.031, 5.994], [4.618, 7.974, 9.755], [2.734, 9.792, 1.736], [6.121, 5.464, 0.94], [2.712, 2.973, 3.045], [6.642, 6.865, 6.553], [6.1, 6.712, 3.44], [3.023, 5.751, 5.008], [2.646, 9.483, 9.252], [9.137, 6.183, 1.556], [10.136, 0.039, 8.53], [6.571, 1.781, 2.198], [8.231, 7.642, 4.264], [8.57, 1.033, 0.213], [6.079, 4.504, 8.319], [4.315, 0.971, 3.344], [1.472, 0.991, 4.076], [0.052, 8.762, 4.702], [4.089, 7.77, 1.972], [0.23, 0.276, 2.003], [0.639, 6.657, 5.828], [0.924, 7.379, 2.761], [8.893, 8.809, 6.762], [5.121, 3.639, 3.783], [9.35, 0.679, 5.375], [7.056, 10.003, 5.408], [4.308, 2.805, 0.942], [1.541, 2.548, 0.802], [5.317, 10.358, 0.363]]}}, "run_times": ["melt and quench on the learned potential PET-MAD-S 1.6, 6 runs (100 to 102 atoms): 6,402 to 7,022 s each on 4 vCPUs (AMD EPYC).", "r²SCAN+rVV10 relaxation in VASP, 6 runs (100 to 102 atoms): 191 to 325 s each on 16 vCPUs (AMD EPYC, Intel Xeon).", "r²SCAN response to a field in VASP, 4 runs (102 atoms): 488 to 923 s each on 16 vCPUs (AMD EPYC).", "r²SCAN+rVV10 force constants in VASP, 4 runs (102 atoms): 385 to 574 s each on 16 vCPUs (AMD EPYC, Intel Xeon).", "r²SCAN+rVV10 elastic constants in VASP, 6 runs (100 to 102 atoms): 475 to 959 s each on 16 vCPUs (AMD EPYC, Intel Xeon).", "HSE06 levels in VASP, 4 runs (102 atoms): 101 to 184 s each on 16 vCPUs (AMD EPYC, Intel Xeon).", "r²SCAN optical spectrum in VASP, 4 runs (102 atoms): 350 to 486 s each on 16 vCPUs (AMD EPYC, Intel Xeon)."]}